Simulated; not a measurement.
{"formula": "WCrSi4", "space_group": "P4/mmm", "property": "plasma frequency and Fermi velocity", "method": {"name": "r²SCAN", "program": "The DFT code and BoltzTraP2 26.3.1", "known_error": "In our tests on 28 metals, its plasma frequencies missed the measured ones by 13% in the median and were mostly too high, most of all in the magnets Fe and FeSn, at 1.7 and 2.6 times the measured."}, "notes": ["BoltzTraP2 interpolated the bands from 252 irreducible k-points. The sums over the Fermi surface are at 300 K, without spin–orbit coupling. The plasma frequency is Drude's, unscreened. All electrons are taken to have one mean free path λ, which isn't calculated. Correlations that make electrons heavier are left out.", "The remaining notes are on the crystal's structure and ground state.", "r²SCAN puts the magnetic metals Cr, Fe and Co too low in energy beside many of their compounds, so one that has been made can seem unstable, most of all where that element is among its competing phases."], "values": {"plasma_frequency_eV": 2.1, "rms_fermi_velocity_1e5_m_per_s": 5.96, "resistivity_times_mean_free_path_1e-16_ohm_m2": 67.5, "lowest_plasma_frequency_eV": 1.88, "highest_plasma_frequency_eV": 2.49, "resistivity_times_mean_free_path_along_best_axis_1e-16_ohm_m2": 47.1, "resistivity_times_mean_free_path_along_worst_axis_1e-16_ohm_m2": 86.3}, "structure": {"cell": {"a": 3.144, "c": 7.637}, "sites": [["W", "1a", 0, 0, 0], ["Cr", "1d", 0.5, 0.5, 0.5], ["Si", "2g", 0, 0, 0.3426], ["Si", "2h", 0.5, 0.5, 0.173]], "relaxed_in": "r²SCAN", "starting_structure": "a calculated one from the Open Quantum Materials Database"}, "ground_state": {"method": "r²SCAN", "program": "dft", "energy_above_hull_meV_per_atom": 21, "magnetic_order": "none"}, "notes_on_the_results": {"notes": ["The plasma frequency is 1.88 eV in the ab plane and 2.49 along c, with a root mean square of 2.10. On their own k-mesh, these sums have 0.060 states per eV and atom at the Fermi level.", "The resistivity times λ is 86.3 × 10⁻¹⁶ Ω m² in the ab plane and 47.1 along c, with a harmonic mean of 67.5."]}, "run_times": {"this_property": ["r²SCAN single point with band energies, 3 runs (6 atoms, 588 k-points): from 7 s (bands at 105 k-points) to 13 s (bands at 320 k-points) on 4 vCPUs (AMD EPYC), summing to 28 s.", "BoltzTraP2, band interpolation and Boltzmann transport, 2 runs (6 atoms, 3 bands): 4 s (105 irreducible k-points) and 4 s (252 irreducible k-points) on 4 vCPUs (AMD EPYC).", "Together these used 2.4 vCPU-minutes."]}}